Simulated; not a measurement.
{"property": "capture of carriers at a defect's level", "host": "monoclinic ZrO₂", "formula": "ZrO2", "space_group": "P2_1/c", "defect": "N on a site of O", "symbol": "N_O", "level": "(0/-1)", "lies_on": "site 1 of O's 2 kinds (4 Zr at a mean 2.21 Å in the crystal)", "method": "Every value is calculated by DFT, and not measured, in our plane-wave PAW DFT code. Each is under its method's name: the screened hybrid HSE06; DD-r²SCAN, which is r²SCAN with a share of 1/ε∞ = 0.206 of unscreened exact exchange; the middle-range hybrid HISS; or plain r²SCAN, whose gap is too narrow. The cell has 144 sites, on r²SCAN's lattice, with one mean-value k-point and smooth cutoffs centred on 510 eV (HSE06 and HISS) and 540 eV (DD-r²SCAN and r²SCAN). Each charge's start came from a search of many sites, shapes and spins in r²SCAN and HSE06, on an earlier build. HSE06 relaxed those starts. To find two states that a downhill path joins, one charge's structure is then given the other charge and relaxed. Each method relaxed both states at those spins, and followed each along the line through the minima, with closed shells kept unpolarised. Lower electronic states were searched for at both minima's structures, and not at the other points. The points take a looser SCF tolerance than the default, which moved a test's energy by under 0.2 meV. Where the carrier leaves its orbital on the defect, the difference of the two curves is extended as a straight line. Levels have Kumagai and Oba's correction (Phys. Rev. B 89, 195205), and count from that method's own band edges. The ions beyond the cell are added, as a second vibration that a point charge displaces, to the relaxation energies, Huang–Rhys factors, light, barriers and cross-sections. Cross-sections follow Alkauskas, Yan and Van de Walle (Phys. Rev. B 90, 075202), on each method's anharmonic curves. All take HSE06's electron–phonon coupling with the bands within 26 meV of the edge, uncorrected for the cell's charge, and a point charge's Sommerfeld factor at HSE06's harmonic mean mass. That analysis is by our own code. There is no spin–orbit coupling, dispersion term, vibrational entropy or narrowing of the gap by vibrations.", "lab_check": {"result": "This kind missed most of the marks that were set before it was compared with measurements. Only its levels passed. The figures are HSE06's, mostly for Si, Ge and GaN, and no gate oxide or silicon nitride was checked.", "levels": "Passed in HSE06 and DD-r²SCAN, and missed in the other two. 55 of 57 were found, and missed by 0.13 eV on average (10% of the gap), and by up to 0.67. DD-r²SCAN's missed by 0.13, HISS's by 0.18 and r²SCAN's by 0.28. Differences within a host missed by 0.14 eV, which is 90% of their mean size, though those over 0.2 eV had the right sign in 93% of pairs. The only three in oxides (Ga₂O₃ and ZnO) were all about 0.4 eV too shallow (34 to 71% of their depth). HSE06's gaps of GaN and AlN are 8% too narrow, and the other hybrids' 5 to 16% too wide. Oxides' gaps may be further off.", "relaxation_energies": "Missed. 20 were too large by 0.17 eV on average (53% of the measured mean), as an offset and not a factor, and the other hybrids' were larger still. In GaN about 0.07 eV of that comes from how the measured ones are defined. Changes within a host were good to 28%, and those over 0.1 eV had the right sign in 96% of pairs. Ten phonon energies were 37% too low, largely as they leave out the ions beyond the cell.", "light": "Missed. All 16 energies were too low, by 0.45 eV on average (17%; DD-r²SCAN's missed by 12% and HISS's by 11%) and by up to 1.3 in ZnO, though changes over 0.2 eV within a host all had the right sign. Ten widths in GaN were within 11% on average, but their order was unreliable.", "cross_sections": "Missed badly. 30 of 44 got a value. The 16 that release under three times their relaxation energy were off by a median factor of 10, and by up to 10⁵. The other 14 were off by a median factor of about 6,000, and by up to 10¹⁰ or more, nearly all too low, as were all 7 at attractive centres.", "barriers": "Missed. The cross-sections' own had a value for only 11, which missed by 0.02 eV on average, or as much as their size. Of the 16 classical barriers on the curves, 8 were under 0.1 eV, and the rest were 0.12 to 2.3 eV. So a high barrier or a small cross-section here doesn't show that the real capture is slow."}, "known_error": "A random sample, of 69 levels of 25 defects, was repeated in HSE06 in a cell about twice as large, at one k-point. In gaps over 2 eV the levels moved by 0.3% of the gap on average, the relaxation energies by 1.5% of their mean and the barriers by 5% of theirs. In narrower gaps those were 1.3%, 7% and 27%, the last mostly in a few cases. Cross-sections typically moved under twofold, but at worst by over 10⁵ (in Ge). By the later, fuller set of those repeats, about one in nine distances between the minima, and one in seven Huang–Rhys factors, moved by 10% or more. Searching 26 crossings in all coordinates changed their barriers by about 20% of their mean, and lowered 5 by over 0.1 eV. In a small cell, VASP's HSE06 repeated 172 sums of the two relaxation energies to 0.3% of their mean in the wider gaps, and to 0.5% in the narrower. In one more it ended in another electronic state, and was 55% higher. A barrier that rests on an extended curve is rough. Searching 61 defects again, with three times the random moves, found a lower state at 7 of their 183 stable charges (4%).", "definitions": "Q is the mass-weighted distance along the straight line from the higher charge's minimum (x = 0) to the lower's (x = 1). A charge's relaxation energy is its energy at the other's structure above its own minimum. Its phonon energy is from the cell's curvature along Q about that minimum, and its Huang–Rhys factor counts the phonons in its relaxation. A barrier on the curves is the least classical energy at which the two states meet, with the carrier at its band's edge. Tunnelling or a crossing off the line can make a real activation energy far lower, and a repulsive centre's field adds to it. Marcus's is (released − λ)²/4λ, for the mean relaxation energy λ, where the two are within twofold. A capture is inverted if it releases more than the final charge's relaxation energy. Light's energies are vertical ones, between the level and that band's edge. They're given where they lie in the gap and both charges keep the carrier on the defect, and don't show that it glows. A width is at half height, for a Gaussian. It takes one vibration along the line for all those in the cell, and so is narrower than they would give wherever soft and stiff ones both take part. A cross-section is for direct capture by many phonons alone, into one final structure, and is the coefficient over √(3kT/m), with the density-of-states mass. It leaves out capture through excited or hydrogen-like states, other vibrations, Auger capture and light, so a real one can be far larger. The carrier is taken to be in its band, though many oxides trap holes by themselves. A host's atom between the sites, with an empty site beside it, has sometimes just swung aside by about 1 Å, with its bonds whole. A small v is a vacancy.", "notes_with_values_in_HSE06_unless_they_name_another_method": ["In this host HSE06 traps a hole with no defect, about 0.18 eV from its band's edge. So a defect binds one only by as much as its level is deeper than that.", "Some of these results are doubtful; see the notes after them."], "band_gap_eV": {"HSE06": 5.29, "DD-r²SCAN": 6.01, "HISS": 6.14, "r²SCAN": 4.15}, "level_above_valence_band_eV": {"HSE06": 1.44, "DD-r²SCAN": 1.88, "HISS": 2.07, "r²SCAN": 0.76}, "distance_between_the_minima_u½Å": {"HSE06": 2.39, "DD-r²SCAN": 2.4, "HISS": 2.49, "r²SCAN": 2.16}, "longest_move_of_an_atom_Å": {"HSE06": 0.17, "DD-r²SCAN": 0.17, "HISS": 0.18, "r²SCAN": 0.15}, "part_of_each_relaxation_energy_from_ions_beyond_the_cell_eV": 0.27, "states": [{"charge": 0, "net_spin_μB": 1, "structure_in_HSE06": "One N lies on a 4-fold site of O, with 4 Zr at 2.17 to 2.48 Å and 5 O at 2.60 to 2.74 Å.", "relaxation_is_a_rough_one_from_an_extended_curve_in": "r²SCAN", "relaxation_energy_eV": {"HSE06": 1.07, "DD-r²SCAN": 1.13, "HISS": 1.24, "r²SCAN": 0.9}, "phonon_energy_meV": {"HSE06": 34, "DD-r²SCAN": 35, "HISS": 35, "r²SCAN": 34}, "Huang_Rhys_factor": {"HSE06": 27.0, "DD-r²SCAN": 28.0, "HISS": 31.0, "r²SCAN": 22.0}}, {"charge": -1, "net_spin_μB": 0, "structure_in_HSE06": "One N lies on a 4-fold site of O, with 4 Zr at 2.12 to 2.19 Å and 4 O at 2.58 to 2.72 Å.", "relaxation_energy_eV": {"HSE06": 1.24, "DD-r²SCAN": 1.28, "HISS": 1.38, "r²SCAN": 1.09}, "phonon_energy_meV": {"HSE06": 41, "DD-r²SCAN": 41, "HISS": 42, "r²SCAN": 41}, "Huang_Rhys_factor": {"HSE06": 27.0, "DD-r²SCAN": 28.0, "HISS": 30.0, "r²SCAN": 23.0}}], "electron_capture": {"reaction": "N_O(0) + e⁻ → N_O(-1)", "centre": "neutral", "energy_released_eV": {"HSE06": 3.85, "DD-r²SCAN": 4.13, "HISS": 4.06, "r²SCAN": 3.39}, "Marcus's_barrier_eV": {"HSE06": 1.57, "DD-r²SCAN": 1.76, "HISS": 1.45, "r²SCAN": 1.45}, "emitted_light_eV": {"HSE06": 2.61, "DD-r²SCAN": 2.84, "HISS": 2.69, "r²SCAN": 2.3}, "its_width_at_0_K_eV": {"HSE06": 0.57, "DD-r²SCAN": 0.58, "HISS": 0.6, "r²SCAN": 0.55}, "absorbed_light_that_frees_the_carrier_eV": {"HSE06": 4.93, "DD-r²SCAN": 5.26, "HISS": 5.3}, "doubts_on_the_cross_section": "In HSE06 the capture releases over three times its relaxation energy, where one vibration gives far too little, and other routes usually take over.", "direct_multiphonon_cross_section_at_300_K_cm²": {"HSE06": "under 1e-24", "DD-r²SCAN": "under 1e-24", "HISS": "under 1e-24", "r²SCAN": "under 1e-24"}, "in_HSE06": {"coupling_eV_per_u½Å": 0.027, "coupling_taken_at": "N_O(-1)", "Sommerfeld_factor_at_300_K": 1.0}}, "hole_capture": {"reaction": "N_O(-1) + h⁺ → N_O(0)", "centre": "attractive", "energy_released_eV": {"HSE06": 1.44, "DD-r²SCAN": 1.88, "HISS": 2.07, "r²SCAN": 0.76}, "barrier_rests_on_an_extended_curve_in": "HSE06 and r²SCAN", "barrier_on_the_curves_eV": {"HSE06": 0.04, "r²SCAN": 0.01}, "Marcus's_barrier_eV": {"HSE06": 0.02, "DD-r²SCAN": 0.09, "HISS": 0.11, "r²SCAN": 0.01}, "emitted_light_eV": {"HSE06": 0.36, "DD-r²SCAN": 0.75, "HISS": 0.83}, "its_width_at_0_K_eV": {"DD-r²SCAN": 0.53, "HISS": 0.56}, "absorbed_light_that_frees_the_carrier_eV": {"HSE06": 2.68, "DD-r²SCAN": 3.17, "HISS": 3.45, "r²SCAN": 1.85}, "doubts_on_the_cross_section": "An attractive centre often captures much faster through its hydrogen-like states.", "direct_multiphonon_cross_section_at_300_K_cm²": {"HSE06": 9.9e-16, "DD-r²SCAN": 6.3e-17, "HISS": 4.6e-17, "r²SCAN": 1.7e-15}, "its_range_among_the_hybrids_in_decades": 1.3, "in_HSE06": {"coupling_eV_per_u½Å": 0.0028, "coupling_taken_at": "N_O(0)", "Sommerfeld_factor_at_300_K": 13.0, "coefficient_at_300_K_cm³_per_s": 6.3e-09, "cross_section_cm²": {"150 K": 1.7e-15, "450 K": 7.5e-16}, "its_activation_energy_near_300_K_eV": -0.02}}, "agreement_between_methods": {"the_level_lies": {"in the gap's lower half": "HSE06, DD-r²SCAN, HISS and r²SCAN"}, "the_lower_barrier_on_the_curves_is": {"the hole's": "HSE06, DD-r²SCAN, HISS and r²SCAN"}, "the_electron's_capture_is": {"inverted": "HSE06, DD-r²SCAN, HISS and r²SCAN"}, "the_hole's_capture_is": {"inverted": "HSE06, DD-r²SCAN and HISS", "not inverted": "r²SCAN"}, "range_of_λ_among_the_hybrids_as_percent_of_its_mean": 12}, "atoms_in_HSE06": {"orbital_that_takes_the_carrier": "By Löwdin's projections at x = 0.5 and one k-point, which can make like atoms differ, it has 59% on N1 (mostly p) and 8% on Zr4 (mostly d), and 1% on the half of the atoms that is furthest from the defect.", "bonds_and_near_distances_that_change_most_Å_from_0_to_-1": ["Zr4–N1 2.481 → 2.185", "Zr4–O7 2.027 → 2.117", "O3–Zr6 2.310 → 2.232", "Zr5–O1 2.105 → 2.031", "Zr1–O6 2.149 → 2.219", "Zr2–N1 2.179 → 2.117"], "columns": "atom | place at x = 0, in Å from the defect's middle | move to x = 1, in Å | moments at x = 0 and 1, in μB | Bader charges likewise", "nearest_atoms": ["N1 | 0.00 0.00 0.00 | -0.10 0.07 -0.12 | 0.67 0.00 | -1.31 -1.74", "Zr1 | 0.59 1.60 1.33 | -0.03 -0.07 -0.06 | 0.02 0.00 | 2.69 2.67", "Zr2 | -1.66 -1.05 0.93 | 0.04 0.04 -0.06 | 0.02 0.00 | 2.69 2.67", "Zr3 | 1.01 -1.50 -1.33 | -0.04 0.07 0.05 | 0.01 0.00 | 2.71 2.70", "Zr4 | -1.27 1.16 -1.79 | 0.07 -0.06 0.08 | 0.06 0.00 | 2.71 2.68", "O2 | -0.53 -0.01 2.58 | -0.01 0.01 -0.01 | 0.03 0.00 | -1.38 -1.39", "O3 | -0.55 2.58 -0.34 | -0.01 0.09 0.00 | 0.04 0.00 | -1.39 -1.39", "O4 | 0.31 0.01 -2.71 | 0.04 -0.01 -0.07 | 0.02 0.00 | -1.39 -1.39", "O5 | -0.55 -2.66 -0.33 | -0.01 0.01 0.01 | 0.00 0.00 | -1.39 -1.39", "Zr5 | -4.12 -1.49 -1.31 | -0.02 -0.01 0.01 | 0.00 0.00 | 2.73 2.72", "Zr6 | -1.67 4.18 0.90 | 0.01 -0.01 0.00 | 0.00 0.00 | 2.73 2.73"]}, "curves_in_HSE06": {"columns": "x | Q in u½Å | the cell's energy in eV above its own minimum, of N_O(0) | of N_O(-1). Brackets mark a point that the curve leaves out, as one charge's electrons are changing their state there or before it, and a dash one that wasn't obtained.", "points": ["-1.83 | -4.37 | 2.602 | 6.575", "-0.88 | -2.09 | 0.598 | 3.126", "-0.42 | -1.00 | 0.138 | 1.871", "0.00 | 0.00 | 0.000 | 0.973", "0.25 | 0.60 | 0.050 | 0.565", "0.50 | 1.19 | 0.199 | 0.260", "0.75 | 1.79 | 0.451 | 0.067", "1.00 | 2.39 | 0.802 | 0.000", "1.36 | 3.26 | (1.450) | 0.159", "1.70 | 4.06 | – | 0.627", "2.02 | 4.82 | – | 1.433", "2.33 | 5.56 | – | 2.641"]}, "host_crystal": {"primitive_cell_Å": ["5.1534 0.0000 -0.0098", "0.0000 5.2249 0.0000", "-0.8617 0.0000 5.2606"], "supercell_matrix": [[-1, -2, -1], [1, -2, 1], [-2, 1, 1]], "nearest_image_Å": 12.5, "means_over_directions_in_r²SCAN": {"optical_permittivity": 4.86, "static_permittivity": 20.1, "mean_longitudinal_optical_phonon_meV": 87}, "masses_of_one_band_and_valley_in_HSE06": {"electron": {"density_of_states": 3.1, "harmonic_mean": 1.4}, "hole": {"density_of_states": 3.3, "harmonic_mean": 2.6}}}, "notes_on_the_results": {"notes_with_values_in_HSE06_unless_they_name_another_method": ["This N_O(0) lies 0.12 eV above the lowest that was found at that charge, which lies on site 2 of O's 2 kinds (3 Zr at a mean 2.09 Å in the crystal). The level between the two charges' lowest states, which needs a change of site, is at 1.55 eV from the valence band's edge.", "N_O(0) is never the lowest charge (a negative U), by at least 0.29 eV: +2 and -1 are equal at 1.85 eV from the valence band's edge, though their lowest states and its own aren't all on one kind of site."]}, "run_times": ["HSE06 relaxation and search for lower electronic states in our DFT code, 4 runs (144 atoms): 23 to 32 s each on one H100.", "HSE06 in our DFT code: both charges' relaxations, the points of both curves, and the searches for lower electronic states (144 atoms): 186 s on one H100.", "HSE06 relaxation of the perfect supercell, and band edges in the primitive cell, in our DFT code (144 atoms): 16 s on one H200.", "HSE06 electron–phonon couplings with the band edges in our DFT code (144 atoms): 129 s on one H100.", "DD-r²SCAN in our DFT code: both charges' relaxations, the points of both curves, and the searches for lower electronic states (144 atoms): 250 s on one H100.", "DD-r²SCAN relaxation of the perfect supercell, and band edges in the primitive cell, in our DFT code (144 atoms): 24 s on one H200.", "HISS in our DFT code: both charges' relaxations, the points of both curves, and the searches for lower electronic states (144 atoms): 304 s on one H100.", "HISS relaxation of the perfect supercell, and band edges in the primitive cell, in our DFT code (144 atoms): 33 s on one H200.", "r²SCAN in our DFT code: both charges' relaxations, the points of both curves, and the searches for lower electronic states (144 atoms): 814 s on 32 vCPUs (AMD EPYC 9755).", "r²SCAN relaxation of the perfect supercell, and band edges in the primitive cell, in our DFT code (144 atoms): 12 s on 32 vCPUs (AMD EPYC)."]}